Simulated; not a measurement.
{"formula": "HgI2", "space_group": "P4_2/nmc", "property": "band gap", "method": {"name": "HSE06, without phonons or spin–orbit coupling, but for the values that name the coupling", "program": "dft", "known_error": "In our tests on 150 semiconductors to which it gave 1 to 4 eV, HSE06 missed the measured gap by 0.3 eV on average, and was up to about 1 eV too narrow in ionic ones."}, "notes": ["The change that spin–orbit coupling makes to the gap is from HSE06 made self-consistent with it.", "In our tests on 16 gaps under 4 eV, HSE06 with the coupling was 0.2 eV narrower than measured on average, and it can be 1 eV narrower in an ionic crystal."], "values": {"band_gap_eV": 2.05, "gap_type": "direct", "valence_top_at": "Γ", "conduction_bottom_at": "Γ", "least_direct_gap_eV": 2.05, "band_gap_with_spin_orbit_eV": 1.71, "least_direct_gap_with_spin_orbit_eV": 1.71}, "measured": ["The measured band gap is 2.13 eV, at an unstated temperature, taken here to be of the form with space group P4_2/nmc (quoted by An et al., Sensors, 2021).", "A measured gap includes the effects of vibrations and of spin–orbit coupling, which usually narrow it, and an optical one is lower again by the exciton's binding. Where the gap is indirect, a value that isn't said to be direct or indirect may be the lowest direct gap.", "Measured: band gap 2.1 eV (tetragonal (red), single crystal).", "Measured: band gap 2.13 eV (tetragonal, 298 K).", "Measured: band gap 2.1 eV (red tetragonal, 300 K)."], "structure": {"origin_choice": 2, "cell": {"a": 4.4, "c": 12.468}, "sites": [["Hg", "2a", 0.75, 0.25, 0.75], ["I", "4d", 0.25, 0.25, 0.1085]], "relaxed_in": "r²SCAN+rVV10", "starting_structure": "a measured one from the Crystallography Open Database"}, "ground_state": {"method": "r²SCAN+rVV10", "program": "dft", "energy_above_hull_meV_per_atom": 0, "band_gap_eV": 1.46, "band_gap_with_spin_orbit_eV": 1.17, "magnetic_order": "none"}, "run_times": {"this_property": ["HSE06 single point with band energies (6 atoms, 72 k-points, bands at 1 k-point): 80 s on 16 vCPUs (Intel Xeon).", "HSE06 single point (6 atoms, 16 k-points): 18 s on 16 vCPUs (Intel Xeon).", "HSE06+SOC single point (6 atoms, 16 k-points): 1.9 min on 16 vCPUs (Intel Xeon).", "Together these used 57 vCPU-minutes."]}}